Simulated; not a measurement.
{"formula": "KAlAs2O7", "space_group": "P-1", "property": "elastic stiffness", "method": {"name": "r²SCAN, from the stresses under strains of about 1% with the atoms relaxed, at 0 K", "program": "dft", "known_error": "In our tests of r²SCAN on semiconductors and insulators without moments, the bulk modulus was typically 6% from the measured one (167 crystals), and the shear modulus 4%, mostly too high (57)."}, "notes": ["The constants are the independent ones, in Voigt's notation, with x along a and y in the plane of a and b.", "The first three moduli are a polycrystal's, as Hill's means of Reuss's and Voigt's bounds, and they give the sound speeds and the Debye temperature. The hydrostatic bulk modulus is a single crystal's, in the limit of zero pressure. The minimum conductivity is Cahill's estimate of what vibrations alone would carry in the same solid fully disordered, at high temperature, and isn't the crystal's.", "An elastically stable crystal can still have unstable vibrations.", "The remaining notes are on the crystal's structure and ground state.", "The gap in r²SCAN is typically 20 to 30% too narrow, by our tests."], "values": {"bulk_modulus_GPa": 58.2, "shear_modulus_GPa": 44.0, "young_modulus_GPa": 105, "poisson_ratio": 0.2, "elastically_stable": true, "elastic_constants_GPa": {"C11": 141, "C12": 45.7, "C13": 15.2, "C22": 144, "C23": 25.2, "C33": 107, "C44": 46.2, "C55": 37.9, "C66": 46.0, "C14": 2.2, "C15": 4.7, "C16": 2.7, "C24": 19.3, "C25": -3.5, "C26": -20.9, "C34": 14.6, "C35": -15.4, "C36": -11.1, "C45": -4.6, "C46": -2.1, "C56": -0.1}, "density_g_per_cm3": 3.69, "hydrostatic_bulk_modulus_GPa": 53.7, "bulk_modulus_bounds_GPa": [53.7, 62.7], "shear_modulus_bounds_GPa": [41.6, 46.4], "universal_anisotropy_index": 0.75, "bulk_over_shear_modulus": 1.32, "young_moduli_along_x_y_z_GPa": [121, 111, 92.2], "linear_compressibilities_along_x_y_z_per_TPa": [4.31, 5.31, 8.99], "longitudinal_sound_speed_km_per_s": 5.63, "transverse_sound_speed_km_per_s": 3.46, "mean_sound_speed_km_per_s": 3.81, "debye_temperature_K": 478, "minimum_lattice_thermal_conductivity_W_per_m_K": 1.2}, "measured": ["Measured: density 3.712 g/cm³ (triclinic, calculated from lattice parameters, X-ray diffraction)."], "structure": {"cell": {"a": 6.21, "b": 6.3, "c": 8.142, "alpha": 96.43, "beta": 104.74, "gamma": 102.87}, "sites": [["K", "1a", 0, 0, 0], ["K", "1b", 0, 0, 0.5], ["Al", "2i", 0.3763, 0.692, 0.2259], ["As", "2i", 0.173, 0.4678, 0.8109], ["As", "2i", 0.4872, 0.2459, 0.3357], ["O", "2i", 0.0955, 0.6909, 0.2775], ["O", "2i", 0.2153, 0.6503, 0.9865], ["O", "2i", 0.2235, 0.6282, 0.6512], ["O", "2i", 0.3191, 0.3825, 0.2198], ["O", "2i", 0.3371, 0.2898, 0.8212], ["O", "2i", 0.4216, 0.9947, 0.2203], ["O", "2i", 0.4564, 0.2468, 0.5328]], "relaxed_in": "r²SCAN", "starting_structure": "a measured one from the Crystallography Open Database"}, "ground_state": {"method": "r²SCAN", "program": "dft", "energy_above_hull_meV_per_atom": 0, "magnetic_order": "none"}, "run_times": {"this_property": ["r²SCAN relaxation in a fixed cell for the elastic constants, 13 runs (22 atoms, 75 k-points): from 13 s (2 steps) to 41 s (5 steps) on 16 vCPUs (AMD EPYC), summing to 5.7 min."]}}